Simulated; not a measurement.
{"formula": "MgZn6Ga6", "space_group": "Immm", "property": "electric field gradients and quadrupole couplings", "method": {"name": "r²SCAN", "program": "dft", "known_error": "In our tests on 74 crystals, 83 quadrupole couplings of various elements lay typically 10% from the measured ones, and within 25% four times in five, though small ones can be far off."}, "notes": ["The gradients are for atoms at rest. Vzz is the tensor's principal value of largest size. A coupling is the size of eQVzz/h, for the isotope's tabulated quadrupole moment Q (Stone, IAEA, INDC(NDS)-0833, 2021). A site's number counts its element's sites in the structure's order."], "caution": "Some of these results are doubtful; see the notes after them.", "structure": {"cell": {"a": 5.188, "b": 8.928, "c": 9.303}, "sites": [["Mg", "2a", 0, 0, 0], ["Zn", "4j", 0.5, 0, 0.265], ["Zn", "8k", 0.25, 0.25, 0.25], ["Ga", "4g", 0, 0.3219, 0], ["Ga", "4h", 0, 0.3449, 0.5], ["Ga", "4i", 0, 0, 0.3601]], "relaxed_in": "r²SCAN", "starting_structure": "a calculated one from the Alexandria database"}, "values": {"sites": {"Mg": {"Vzz_1e21_V_per_m2": 1.56, "asymmetry": 0.08, "isotope": "25Mg", "quadrupole_coupling_size_MHz": 7.5, "highest_NQR_line_MHz": 2.25}, "Zn1": {"Vzz_1e21_V_per_m2": 2.16, "asymmetry": 0.34, "isotope": "67Zn", "quadrupole_coupling_size_MHz": 6.37, "highest_NQR_line_MHz": 1.87}, "Zn2": {"Vzz_1e21_V_per_m2": 2.25, "asymmetry": 0.35, "isotope": "67Zn", "quadrupole_coupling_size_MHz": 6.64, "highest_NQR_line_MHz": 1.95}, "Ga1": {"Vzz_1e21_V_per_m2": 3.59, "asymmetry": 0.64, "Vzz_axis": "along a", "isotope": "69Ga", "quadrupole_coupling_size_MHz": 14.8, "highest_NQR_line_MHz": 7.91}, "Ga2": {"Vzz_1e21_V_per_m2": -1.75, "asymmetry": 0.62, "Vzz_axis": "along a", "isotope": "69Ga", "quadrupole_coupling_size_MHz": 7.22, "highest_NQR_line_MHz": 3.84}, "Ga3": {"Vzz_1e21_V_per_m2": -4.56, "asymmetry": 0.41, "Vzz_axis": "along c (towards a neighbouring Ga)", "isotope": "69Ga", "quadrupole_coupling_size_MHz": 18.9, "highest_NQR_line_MHz": 9.69}}}, "ground_state": {"method": "r²SCAN", "program": "dft", "energy_above_hull_meV_per_atom": 97, "magnetic_order": "none"}, "notes_on_the_results": {"notes": ["By Löwdin's projections, Ga1's p orbital along the axis of Vzz holds 0.68 electrons, and the two across it 0.94 each on average; Ga2's p orbital along the axis of Vzz holds 0.93 electrons, and the two across it 0.90 each on average; Ga3's p orbital along the axis of Vzz holds 0.92 electrons, and the two across it 0.86 each on average. These counts move charge from anions to cations, so they compare only between sites with like neighbours, and to about 0.03 electron. In our tests such counts followed large changes of a gradient, but not always those of about 10%.", "At Mg, Zn1 and Zn2, a coarser mesh of k-points may change the gradient by up to a quarter, or by 0.04 × 10²¹ V/m² where it is small."]}, "run_times": {"this_property": ["r²SCAN single point with electric field gradients, 2 runs (13 atoms): 13 s (500 k-points) and 17 s (1,008 k-points) on 16 vCPUs (AMD EPYC).", "r²SCAN single point (13 atoms, 500 k-points): 18 s on 16 vCPUs (Intel Xeon).", "Together these used 13 vCPU-minutes."]}}